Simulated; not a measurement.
{"formula": "TlLu(CO3)2", "space_group": "C2/c", "property": "relaxed structure and formation energy", "method": {"name": "r²SCAN", "program": "our DFT code", "known_error": "On oxides and halides in our tests, it missed measured formation enthalpies by 0.07 eV per atom and volumes by 1% on average. Its competing phases and elements may have used any of our builds. Put on one zero, their energies agreed within 0.13 meV per atom in nine of ten, but about one magnetic run in fifty ended in another state."}, "notes": ["A learned potential took the relaxation's first steps, and DFT finished it. No distortion of lower symmetry was looked for, except any that an order of spins or orbitals brings, so the crystal may be unstable against one.", "The values with spin–orbit coupling rest on a further run, with no atom moved. All the others leave it out. In our tests on six compounds, our DFT code and VASP differed by 0.01 eV per atom on average in the coupling's effect on the formation energy.", "The hull is built from a list of measured and predicted phases of these elements, in the same method. Most of those were relaxed by a learned potential and then loosely by DFT, which in a few left the potential's cell as it was.", "Without spin–orbit coupling, which lowers free atoms of Tl, Pb, Bi and Po, the cohesive energy is too high.", "A label such as O1 counts that element's sites, in the structure's order.", "Our list of phases has no other structure of this formula, so none was compared.", "The gap in r²SCAN is typically 20 to 30% too narrow, by our tests.", "With spin–orbit coupling a gap in r²SCAN is usually too narrow, so it needn't be nearer the real one than the gap without."], "values": {"formation_energy_eV_per_atom": -2.058, "energy_above_hull_meV_per_atom": 0, "cohesive_energy_eV_per_atom": 5.93, "band_gap_eV": 4.76, "gap_is_direct": false, "least_direct_gap_eV": 4.97, "density_g_per_cm3": 5.91, "volume_Å3_per_atom": 14.02, "magnetic_order": "none", "formation_energy_with_spin_orbit_eV_per_atom": -2.037, "band_gap_with_spin_orbit_eV": 4.45, "least_direct_gap_with_spin_orbit_eV": 4.63, "dimensions_of_bonding": 3, "is_polar": false, "nearest_neighbours_Å": {"C–O": 1.28, "Lu–O": 2.18, "Tl–O": 2.77}, "neighbours": {"Tl": "8 O at 2.77 to 3.16 Å [4 more O at 3.60 to 3.65 Å]", "Lu": "6 O (2 at 2.18, 2 at 2.21 and 2 at 2.22 Å) [LuO₆ octahedron, angles 81 to 99°]", "C": "3 O (2 at 1.28 and 1 at 1.29 Å)", "O1": "1 C at 1.29 Å, 1 Lu at 2.18 Å and 1 Tl at 2.77 Å", "O2": "1 C at 1.28 Å, 1 Lu at 2.22 Å and 2 Tl at 3.02 and 3.16 Å", "O3": "1 C at 1.28 Å, 1 Lu at 2.21 Å and 1 Tl at 2.92 Å"}, "shortest_distances_of_other_pairs_Å": {"Tl–C": 3.27, "Tl–Tl": 3.98}, "lowest_mixture_of_other_formulas": [{"formula": "Lu2(CO3)3", "space_group": "I2_13", "share_of_atoms": 0.7, "formation_energy_eV_per_atom": -2.376, "structure_is_by_analogy": true}, {"formula": "Tl2CO3", "space_group": "C2/m", "share_of_atoms": 0.3, "formation_energy_eV_per_atom": -1.226, "structure_is_from": "the Materials Project"}], "energy_above_that_mixture_meV_per_atom": -27}, "structure": {"cell": {"a": 8.698, "b": 9.857, "c": 6.881, "beta": 108.09}, "sites": [["Tl", "4e", 0, 0.1018, 0.25], ["Lu", "4e", 0, 0.6622, 0.25], ["C", "8f", 0.2081, 0.3874, 0.2247], ["O", "8f", 0.094, 0.3302, 0.0827], ["O", "8f", 0.1594, 0.1769, 0.6918], ["O", "8f", 0.1907, 0.4925, 0.7845]], "relaxed_in": "r²SCAN", "before_relaxation": {"source": "a guess, made by putting other elements into another crystal's structure, and relaxing or resizing it with learned potentials", "space_group": "C2/c", "cell": {"a": 8.713, "b": 9.806, "c": 7.01, "beta": 108.63}, "sites": [["Tl", "4e", 0, 0.1051, 0.25], ["Lu", "4e", 0, 0.6589, 0.25], ["C", "8f", 0.2095, 0.3892, 0.2195], ["O", "8f", 0.0929, 0.3349, 0.078], ["O", "8f", 0.1582, 0.1763, 0.7011], ["O", "8f", 0.1945, 0.4914, 0.785]]}}, "notes_on_the_results": {"notes": ["Through its 8 O, Tl shares edges with 2 Tl, 3 Lu and 2 C, and corners with 2 Lu and 4 C. Through its 6 O, Lu shares edges with 3 Tl, and corners with 2 Tl and 6 C. Through its 3 O, C shares an edge with 1 Tl, and corners with 2 Tl and 3 Lu.", "The formation energy is relative to hcp Tl, hcp Lu (ferromagnetic in r²SCAN, unlike the real metal; the moments lower that metal by about 25 meV per Lu atom), graphite and O₂ molecules.", "The relaxed crystal is itself among the listed phases, one built by analogy with a form of TlScC₂O₆.", "No moments survive from a start with parallel spins.", "The band gap is indirect, from the zone-boundary point k = (0.5, 0.5, 0) to a point near k = (0.07, 1, −0.35). The least direct gap lies at a point near k = (0.58, 0.44, −0.17). Here k is in the reciprocal axes of the conventional cell."]}, "run_times": {"relaxation_and_ground_state": ["The learned potential PET-MAD, first guess at the structure, which DFT may not use (20 atoms): 18 s on 4 vCPUs (AMD EPYC).", "Our DFT code, r²SCAN single point, 2 runs (20 atoms): 7 s (3×3×3 k-mesh) and 19 s (45 k-points, spin-polarised) on 4 vCPUs (AMD EPYC).", "Our DFT code, r²SCAN relaxation, 2 runs (20 atoms): 8 s (144 k-points, 2 steps) and 12 s (45 k-points, 8 steps) on 16 vCPUs (AMD EPYC).", "Our DFT code, r²SCAN single point with band energies, 2 runs (20 atoms, 45 k-points): 9 s (bands at 49 k-points) and 10 s (bands at 89 k-points) on 16 vCPUs (AMD EPYC).", "Our DFT code, r²SCAN single point with band energies (20 atoms, 45 k-points, bands at 15 k-points): 16 s on 4 vCPUs (AMD EPYC).", "Our DFT code, r²SCAN+SOC single point with band energies, 2 runs (20 atoms, 3×3×3 k-mesh): 11 s (bands at 14 k-points) and 15 s (with a search for the band edges over many further k-points) on 16 vCPUs (AMD EPYC).", "Together these used 21 vCPU-minutes."]}}